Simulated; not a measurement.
{"formula": "BaLa4S6", "space_group": "Cmcm", "property": "electric field gradients and quadrupole couplings", "method": {"name": "r²SCAN+rVV10", "program": "dft", "known_error": "In our tests on 74 crystals, 83 quadrupole couplings of various elements lay typically 10% from the measured ones, and within 25% four times in five, though small ones can be far off."}, "notes": ["The gradients are for atoms at rest. Vzz is the tensor's principal value of largest size. A coupling is the size of eQVzz/h, for the isotope's tabulated quadrupole moment Q (Stone, IAEA, INDC(NDS)-0833, 2021). A site's number counts its element's sites in the structure's order."], "caution": "Some of these results are doubtful; see the notes after them.", "values": {"sites": {"Ba": {"Vzz_1e21_V_per_m2": 8.34, "asymmetry": 0.34, "isotope": "137Ba", "quadrupole_coupling_size_MHz": 47.6, "highest_NQR_line_MHz": 24.2}, "La1": {"Vzz_1e21_V_per_m2": 1.74, "asymmetry": 0.08, "Vzz_axis": "at 66° to its shortest bond (to S)", "isotope": "139La", "quadrupole_coupling_size_MHz": 8.67, "highest_NQR_line_MHz": 1.86}, "La2": {"Vzz_1e21_V_per_m2": -3.43, "asymmetry": 0.27, "Vzz_axis": "towards a neighbouring S", "isotope": "139La", "quadrupole_coupling_size_MHz": 17.1, "highest_NQR_line_MHz": 3.63}, "S1": {"Vzz_1e21_V_per_m2": 0.67, "asymmetry": 0.24, "isotope": "33S", "quadrupole_coupling_size_MHz": 1.12, "highest_NQR_line_MHz": 0.564}, "S2": {"Vzz_1e21_V_per_m2": 0.67, "asymmetry": 0.21, "isotope": "33S", "quadrupole_coupling_size_MHz": 1.12, "highest_NQR_line_MHz": 0.564}, "S3": {"Vzz_1e21_V_per_m2": 0.91, "asymmetry": 0.3, "isotope": "33S", "quadrupole_coupling_size_MHz": 1.52, "highest_NQR_line_MHz": 0.771}, "S4": {"Vzz_1e21_V_per_m2": -1.38, "asymmetry": 0.01, "isotope": "33S", "quadrupole_coupling_size_MHz": 2.32, "highest_NQR_line_MHz": 1.16}}}, "structure": {"cell": {"a": 4.179, "b": 13.794, "c": 21.059}, "sites": [["Ba", "4c", 0, 0.1589, 0.25], ["La", "8f", 0, 0.0949, 0.6301], ["La", "8f", 0, 0.3625, 0.5414], ["S", "4a", 0, 0, 0], ["S", "4c", 0, 0.8221, 0.25], ["S", "8f", 0, 0.2693, 0.0876], ["S", "8f", 0, 0.4586, 0.6612]], "relaxed_in": "r²SCAN+rVV10", "starting_structure": "a calculated one from the Alexandria database"}, "ground_state": {"method": "r²SCAN+rVV10", "program": "dft", "energy_above_hull_meV_per_atom": 41, "magnetic_order": "none"}, "notes_on_the_results": {"notes": ["At Ba, S1, S2, S3 and S4, a coarser mesh of k-points may change the gradient by up to a quarter, or by 0.04 × 10²¹ V/m² where it is small."]}, "run_times": {"this_property": ["r²SCAN+rVV10 single point with electric field gradients, 2 runs (22 atoms): 27 s (160 k-points) and 42 s (300 k-points) on 16 vCPUs (AMD EPYC)."]}}